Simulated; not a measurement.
{"formula": "Y6RuS4", "space_group": "Cmcm", "property": "Mössbauer parameters", "of": {"nucleus": "99Ru"}, "method": {"name": "r²SCAN", "program": "dft", "known_error": "In our tests its isomer shifts missed 11 measured ones by 0.06 mm/s on average, of a range of 1.9."}, "notes": ["The parameters are for atoms at rest. Velocities are for the γ ray of 89.4 keV. The coupling is eQVzz, for the excited level's tabulated quadrupole moment Q of +231 mb (Stone, IAEA, INDC(NDS)-0833, 2021).", "The isomer shift is against Ru metal, from the density at the nucleus by a straight line that is fitted to the measured shifts of 11 sites. Four of those are complex ions, which we calculated in salts of our own choice. We haven't compared this nucleus's calculated couplings with measured ones."], "values": {"sites": {"Ru": {"isomer_shift_mm_per_s": 0.05, "quadrupole_coupling_mm_per_s": -0.98, "Vzz_1e21_V_per_m2": -12.6, "asymmetry": 0.1, "Vzz_axis": "along c"}}}, "structure": {"cell": {"a": 3.846, "b": 12.871, "c": 20.173}, "sites": [["Y", "4a", 0, 0, 0], ["Y", "4c", 0, 0.1754, 0.25], ["Y", "8f", 0, 0.2714, 0.591], ["Y", "8f", 0, 0.439, 0.1672], ["Ru", "4c", 0, 0.8278, 0.25], ["S", "8f", 0, 0.0853, 0.1232], ["S", "8f", 0, 0.3593, 0.0376]], "relaxed_in": "r²SCAN", "starting_structure": "a guess, made by putting other elements into another crystal's structure, and relaxing or resizing it with learned potentials"}, "ground_state": {"method": "r²SCAN", "program": "dft", "energy_above_hull_meV_per_atom": 0, "magnetic_order": "none"}, "notes_on_the_results": {"notes": ["By Löwdin's projections, Ru's d orbitals hold 7.54 electrons, and dxy + dx²−y² − (dxz + dyz)/2 − dz² is +0.07, with z along the axis of Vzz. These counts move charge from anions to cations, so they compare only between sites with like neighbours, and to about 0.03 electron. A positive imbalance makes Vzz more positive, but uneven p orbitals, which aren't counted, often outweigh it."]}, "run_times": {"this_property": ["r²SCAN single point with electric field gradients, 2 runs (22 atoms): 19 s (216 k-points) and 42 s (480 k-points) on 16 vCPUs (AMD EPYC).", "r²SCAN single point (22 atoms, 216 k-points): 32 s on 16 vCPUs (AMD EPYC).", "Together these used 25 vCPU-minutes."]}}